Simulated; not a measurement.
{"formula": "WO3", "space_group": "P4/ncc", "property": "surface energy and band edges", "of": {"face": "(0 0 1)", "termination": "half a plane of O, with W at 1.74 Å, 4 O at 2.02 Å, W at 2.31 Å and 2 O at 4.01 Å beneath it as cut"}, "method": {"name": "r²SCAN on a slab, with HSE06 for the band edges that are marked so", "program": "dft", "known_error": "In our tests on ten faces, ionisation energies were on average 0.4 eV off in HSE06 and 0.8 in r²SCAN, and up to 1.1 and 1.7 too low (MgO), and seven faces' affinities 0.3 and 0.4 eV off on average, and up to 0.9 and 1.2; the surface energy is untested."}, "notes": ["The band edges are the crystal's own, and leave out the face's states in the gap.", "The cut leaves half of one plane on each side, and a face that ends in a whole plane can have very different values.", "The cut breaks 7.3 W–O (2.23 Å) bonds per nm², for the two new faces together.", "The slab is bare and stoichiometric. A learned potential (PET-OMat) chose its cut and starting positions, from which r²SCAN relaxed it, with its middle held. A reconstruction may have been missed.", "The values leave out spin–orbit coupling.", "The remaining notes are on the crystal's structure and ground state.", "The gap in r²SCAN is typically 20 to 30% too narrow, by our tests."], "caution": "The crystal's structure or ground state is in some doubt; see the notes after the results.", "structure": {"origin_choice": 2, "cell": {"a": 5.221, "c": 7.947}, "sites": [["W", "4c", 0.25, 0.25, 0.2141], ["O", "4c", 0.25, 0.25, 0.4953], ["O", "8f", 0.0441, 0.9559, 0.25]], "relaxed_in": "r²SCAN", "starting_structure": "a calculated one from the Materials Project", "slab": {"atoms": 48, "thickness_A": 23.8, "surface_cell": {"a": 5.22, "b": 5.22, "gamma": 90.0}}}, "values": {"surface_energy_J_per_m2": 0.38, "ionisation_energy_eV": 8.3, "electron_affinity_eV": 6.77, "ionisation_energy_hse06_eV": 9.05, "electron_affinity_hse06_eV": 6.68, "gap_at_face_eV": 1.32, "empty_surface_states_below_conduction_bottom_eV": 0.21, "tensile_surface_stress_averaged_over_directions_N_per_m": 1.0, "outer_atoms_move_out_from_slab_middle_A": {"O": 0.14}}, "measured": ["Measured on WO3 (P21/c): electron affinity 6.4 eV."], "ground_state": {"method": "r²SCAN", "program": "dft", "energy_above_hull_meV_per_atom": 5, "magnetic_order": "none"}, "notes_on_the_results": {"notes": ["The remaining notes are on the crystal's structure and ground state.", "The crystal lies 5 meV per atom above another structure of this formula, a measured one (COD 2106293) in space group P-1."]}, "run_times": {"this_property": ["The learned potential PET-OMat, first guess at the structure, which DFT may not use (16 atoms): 16 s on 4 vCPUs (AMD EPYC).", "The learned potential PET-OMat, screening and relaxations of candidate slabs, 3 runs (at most 128 atoms): from 2.1 min (1 face) to 10 min (13 faces) on 16 vCPUs (Intel Xeon), summing to 16 min.", "r²SCAN relaxation in a fixed cell, 6 runs (cell with vacuum): from 11 s (32 atoms, 16 k-points, 7 steps) to 93 s (96 atoms, 8 k-points, 10 steps) on 16 vCPUs (AMD EPYC), summing to 4.1 min.", "r²SCAN single point, 4 runs (cell with vacuum): from 13 s (48 atoms, 16 k-points) to 63 s (64 atoms, 8 k-points) on 16 vCPUs (AMD EPYC), summing to 2.2 min.", "r²SCAN single point, 8 runs: from 6 s (16 atoms, 4×4×4 k-mesh) to 33 s (32 atoms, 12 k-points, cell with vacuum) on 4 vCPUs (AMD EPYC), summing to 2.1 min.", "r²SCAN single point with band energies, 3 runs (cell with vacuum): from 20 s (48 atoms, 16 k-points, bands at 20 k-points) to 70 s (96 atoms, 8 k-points, bands at 18 k-points) on 16 vCPUs (AMD EPYC), summing to 2.4 min.", "r²SCAN single point with band energies, 2 runs (16 atoms, bands at 1 k-point): 6 s (75 k-points) and 6 s (32 k-points) on 4 vCPUs (AMD EPYC).", "HSE06 single point with band energies (16 atoms, 75 k-points, bands at 1 k-point): 23 s on 16 vCPUs (AMD EPYC).", "HSE06 single point, 3 runs (cell with vacuum): from 1.8 min (32 atoms, 9 k-points) to 8.2 min (64 atoms, 3 k-points) on 16 vCPUs (AMD EPYC), summing to 14 min.", "Together these used 11 vCPU-hours.", "These runs were for 3 cuts of its faces together."]}}